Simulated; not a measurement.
{"formula": "La4RhIrAu2", "space_group": "P2/m", "property": "Mössbauer parameters", "of": {"nucleus": "193Ir"}, "method": {"name": "r²SCAN", "program": "dft", "known_error": "These runs use's own PAW data, which differ from the ground state's."}, "notes": ["Spin–orbit coupling is left out, which can move the gradients at and beside Ir and Au. In our tests it moved some heavy elements' by next to nothing, and Bi's in Bi₂Se₃ by over half."], "structure": {"cell": {"a": 7.302, "b": 4.227, "c": 7.62, "beta": 108.76}, "sites": [["La", "2m", 0.2614, 0, 0.7814], ["La", "2n", 0.2412, 0.5, 0.219], ["Rh", "1a", 0, 0, 0], ["Ir", "1e", 0.5, 0.5, 0], ["Au", "1f", 0, 0.5, 0.5], ["Au", "1g", 0.5, 0, 0.5]], "relaxed_in": "r²SCAN", "starting_structure": "a calculated one from the Alexandria database"}, "values": {"sites": {"Ir": {"isomer_shift_mm_per_s": 3.69, "quadrupole_splitting_mm_per_s": -0.73, "Vzz_1e21_V_per_m2": -4.72, "asymmetry": 0.17, "Vzz_axis": "at 55° to its shortest bond (to La)"}}}, "ground_state": {"method": "r²SCAN", "program": "dft", "energy_above_hull_meV_per_atom": 38, "magnetic_order": "none"}, "notes_on_the_results": {"notes": ["The parameters are for atoms at rest. Velocities are for the γ ray of 73 keV. The splitting has the sign of eQVzz, for the ground level's tabulated quadrupole moment Q of +751 mb (Stone, IAEA, INDC(NDS)-0833, 2021).", "By Löwdin's projections in the DFT code, Ir's d orbitals hold 8.18 electrons, and dxy + dx²−y² − (dxz + dyz)/2 − dz² is −0.03, with z along the axis of Vzz. These counts move charge from anions to cations, so they compare only between sites with like neighbours, and to about 0.03 electron. A positive imbalance makes Vzz more positive, but uneven p orbitals, which aren't counted, often outweigh it.", "The isomer shift is against Ir metal, from the density at the nucleus by a straight line that is fitted to the measured shifts of 7 sites. So few sites make the known error itself unsure, and five of them are complex ions, which we calculated in salts of our own choice."]}, "run_times": {"this_property": ["r²SCAN single point with electric field gradients (8 atoms, 1,760 k-points): 59 s on 16 vCPUs (Intel Xeon).", "r²SCAN single point with electric field gradients on a coarser k-mesh as a check (8 atoms, 864 k-points): 3.8 min on 4 vCPUs (Intel Xeon).", "r²SCAN single point (8 atoms, 384 k-points): 19 s on 16 vCPUs (AMD EPYC).", "Together these used 36 vCPU-minutes."]}}